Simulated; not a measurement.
{"formula": "NpPo", "space_group": "R-3m", "property": "magnetic ground state among collinear orders", "method": {"name": "r²SCAN+rVV10", "program": "dft", "known_error": "On compounds of Ce, Yb and the actinides in our tests, it told rightly whether a magnet has a net moment or is an antiferromagnet in 29 of 41, and gave moments to 30 of 43 that have no magnetic order."}, "notes": ["The moments are spins alone, and a site's is that within a sphere whose radius is about 0.4 of its atom's shortest bond.", "The values with spin–orbit coupling rest on a further run, with no atom moved and the spins started along c. All the others leave it out. A small change in an actinide's spin doesn't show that the coupling matters little.", "Three compounds that might be among its lowest competing phases, Np₅Po₃ (structure by analogy, space group P6_3/mcm, with 16 atoms in its primitive cell), Np₃Po₄ (structure by analogy, space group I-43d, with 14 atoms in its primitive cell) and Np₂Po₃ (structure by analogy, space group I-42d, with 40 atoms in its primitive cell), went uncalculated, so the energy above the hull may be too low.", "Nearly all the compounds of Po from which the hull is built are copies of like elements' compounds, so a missing competing phase is likelier than usual.", "A partly filled 5f shell has several states in r²SCAN, and a calculation can end in one that is up to 0.1 eV per atom above the lowest, with another gap and another ranking of the magnetic orders. In our tests, r²SCAN's volumes for metals with moments on uranium, plutonium or americium ran from 6% too small to 15% too large. An order of the 5f electrons can distort a crystal far more here than it really does: in our tests it strained a cubic one by 3.5%.", "The moments on neptunium are the spins alone, without the orbital moment, which opposes the spin and is usually as large or larger. The real moments on neptunium, and their order, may be quite different, and in many such metals they vanish.", "The fillings of the 5f orbitals in these states weren't compared, so some of the difference between them may not be a coupling of the spins.", "DFT can miss strong correlation in the 5f bands of neptunium, so the real states at the Fermi level may be quite different.", "r²SCAN+rVV10 can give a metal moments that are too large, or that the real one lacks, and can choose the wrong order."], "caution": "Some of these results are doubtful; see the notes after them.", "structure": {"cell": {"a": 4.46, "c": 11.658}, "sites": [["Np", "3a", 0, 0, 0], ["Po", "3b", 0, 0, 0.5]], "relaxed_in": "r²SCAN+rVV10", "starting_structure": "a guess, made by putting other elements into another crystal's structure, with its cell estimated from like compounds, by learned potentials and a fit to DFT's volumes"}, "values": {"magnetic_order": "antiferromagnetic", "kind_of_order_is_decided_in_this_method": true, "net_moment_μB_per_formula_unit": 0.0, "site_moments_μB": {"Np": [4.08, -4.08]}, "with_spin_orbit": {"sizes_of_spin_moments_μB": {"Np": 3.92}}, "without_it_on_the_same_k_points": {"sizes_of_spin_moments_μB": {"Np": 4.08}}, "list_of_orders_from_another_structure_or_filling": [{"order": "the ground state's order (spins opposed in half of the Np–Np pairs at 4.55 Å and all at 6.43 Å)", "energy_meV_per_magnetic_atom": -382}, {"order": "spins opposed in 2/3 of the Np–Np pairs at 4.55 Å and 1/3 at 6.43 Å", "energy_meV_per_magnetic_atom": -174}, {"order": "spins opposed in 2/3 of the Np–Np pairs at 4.55 Å and none at 6.43 Å", "energy_meV_per_magnetic_atom": -55}, {"order": "parallel spins", "energy_meV_per_magnetic_atom": 0}]}, "ground_state": {"method": "r²SCAN+rVV10", "program": "dft", "energy_above_hull_meV_per_atom": 11}, "notes_on_the_results": {"notes": ["By their coarse meshes of k-points, the list's energies can be several meV off.", "The crystal's relaxation began in space group Fm-3m with 2 atoms in the primitive cell, and didn't keep that symmetry.", "Spins are parallel out to 4.46 Å, and opposed in all of the Np–Np pairs at 4.66 Å and in all at 6.45 Å. The spins form alternating (001) layers, 3.9 Å apart. In the usual cubic axes of the undistorted crystal, they are (111) layers.", "This is the lowest state found from four collinear starts. The list's distances and energies, per Np, are from rougher runs with fewer k-points, on the structure to which parallel spins first relaxed. With the two compared states relaxed and with the full k-points, this state lies 51 meV per Np below parallel spins.", "Parallel spins gain 337 meV per Np by a distortion that changes the crystal's symmetry, to which an opposed order led, and the comparison allows for that. Much of that gain may come from another filling of the f orbitals, and not from the atoms' moves.", "The list is from before parallel spins gained 337 meV per Np, so its differences hold much of that gain, and aren't couplings of the spins."]}}